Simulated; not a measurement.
{"kind": "a ferroelectric domain wall in a random alloy", "material": "Al₀.₀₈₃Ga₀.₉₁₇N", "phase": "wurtzite (P6₃mc), whose non-polar parent has flat hexagonal layers. That phase is assumed, and needn't be the stable one, nor switch in practice", "condition": "on its own relaxed lattice", "wall": "180° wall on (21-30), an IDB* with a kink every 2½ cells, whose step moves those kinks", "method": "Plane-wave PAW DFT at 0 K, with no applied field and no zero-point energy, in the DFT code, whose builds are named with the runs below. The main method is r²SCAN+rVV10, on whose forces the structures were relaxed. The periodic cell has 216 sites and two walls, and is 28 Å long. It holds one random arrangement (number 3), with the guests spread evenly over the planes, and its lattice is the single domain's, relaxed in the host's shape. The wall's energy is the mean of four walls, from two cells in which the domains have changed places, so that the alloy's local preference for either domain cancels. One wall was then put at four places, 1.0 Å apart, which climbing elastic bands join. The learned potential PET-MAD proposed starts and steps. It relaxed 6 shaken copies of each single domain, 11 of each place of the wall and several starting paths for each band, and DFT tried the lowest. A copy of a single domain in which a row had reversed wasn't counted, though in a rich alloy one can be lower. The values in r²SCAN, PBEsol, LDA and HSE06 are single points on the main method's structures, stretched as each one's lattice of the pure host is, which tend to agree better than separate relaxations would. In a rich alloy the pure host's stretch leaves the other methods under stress. The DFT code's energies are on a shifted 2×2×1 k-mesh, at a cutoff of 540 eV (510 in HSE06). Its search for lower electronic states was on for each of those points, which were closed shells, without spin. Each step reverses only two columns, so its barrier goes by the few cations in those, and no mean is given.", "numerical_checks": "One arrangement in a small cell is only a sample. Along one series of AlScN the wall's energy strayed from a smooth trend by up to about 20%. Barriers hold only for the cell that is named, since in AlN eight lone defects' effects on one changed by 100% of their mean size, on average, in a cell of twice the area.", "series": ["The 180° wall on (21-30), an IDB* with a kink every 2½ cells, whose step moves those kinks, in AlN alloyed with Ga, in arrangement 3, changing the share of its Al that is replaced", "The 180° wall on (21-30), an IDB* with a kink every 2½ cells, whose step moves those kinks, in AlN with about 92% of its Al replaced, in arrangement 3, changing the guests"], "lab_check": "No measured barrier or binding energy was found, nor any directly measured wall energy, so those are unchecked. The main method met five of six marks on walls' structure and gap, which were set beforehand. At GaN's (10-10) wall one domain's Ga layers lie 7.5 pm along c from the other's N layers, against a measured 8 ± 1 (7% less), and the wall expands by 4.7 pm, against 0 ± 4, which is the miss (1.7% of the planes' spacing; Labat et al., doi:10.1021/acsnano.5b03857). That plane is lower than (11-20), as is seen. The gap there is unchanged within 0.4%, where luminescence suggests a fall of 0.55% (arXiv:1607.04036). That met its mark only barely, so small changes of a gap shouldn't be trusted. In GaN with 31% Sc, the steps between facing columns are 2% larger for the metals, and 15% smaller for N, than those imaged in a film that its authors modelled at that share (arXiv:2312.08645).", "wall_energy_mJ_per_m2": {"r²SCAN+rVV10": 390, "r²SCAN": 370, "PBEsol": 364, "LDA": 390, "HSE06": 363}, "agreement": "The methods agree on the sign of the wall's energy, and span 7% of the largest value.", "frame": "The wall lies in the xy plane, with the domain A above it and B below, and a step moves it upwards, so that B grows. From the non-polar parent, A's cations are shifted against its anions towards +x, and B's towards −x, and at a 90° wall both towards +z as well. A row is a line of atoms along x.", "steps": [{"band": 1, "cations_in_the_rows_that_reverse": {"Ga": 3, "Al": 1}, "barrier_upwards_and_downwards_eV": {"r²SCAN+rVV10": [1.275, 1.274], "r²SCAN": [1.277, 1.277], "PBEsol": [1.189, 1.188], "LDA": [1.229, 1.228], "HSE06": [1.278, 1.278]}}, {"band": 2, "cations_in_the_rows_that_reverse": {"Ga": 4}, "barrier_upwards_and_downwards_eV": {"r²SCAN+rVV10": [1.119, 1.121], "r²SCAN": [1.12, 1.122], "PBEsol": [1.069, 1.071], "LDA": [1.112, 1.114], "HSE06": [1.126, 1.128]}}, {"band": 3, "cations_in_the_rows_that_reverse": {"Ga": 4}, "barrier_upwards_and_downwards_eV": {"r²SCAN+rVV10": [1.09, 1.091], "r²SCAN": [1.091, 1.093], "PBEsol": [1.042, 1.043], "LDA": [1.085, 1.086], "HSE06": [1.099, 1.101]}}], "in_r²SCAN+rVV10": {"lattice_Å": {"a": 3.17, "c": 5.16}, "shift_between_the_domains_as_a_share_of_the_pure_host's": 1.079, "wall's_area_in_the_cell_Å2": 86.6, "pure_host's_wall_energy_mJ_per_m2": 292, "bonds_and_charges": {"about": "An ion's neighbours are the counter-ions within 1.27 times the mean of its three shortest bonds.", "in_a_single_domain": {"Ga": {"ions_by_number_of_neighbours": {"4": 99}, "shortest_mean_longest_bond_Å": [1.938, 1.944, 1.961], "least_and_most_Bader_charge": [1.66, 1.67]}, "N": {"least_and_most_Bader_charge": [-2.07, -1.67]}, "Al": {"ions_by_number_of_neighbours": {"4": 9}, "shortest_mean_longest_bond_Å": [1.889, 1.893, 1.901], "least_and_most_Bader_charge": [2.5, 2.5]}}, "within_2.9_Å_of_the_walls": {"Ga": {"ions_by_number_of_neighbours": {"4": 45}, "shortest_mean_longest_bond_Å": [1.901, 1.938, 1.988], "least_and_most_Bader_charge": [1.66, 1.68]}, "N": {"least_and_most_Bader_charge": [-1.9, -1.67]}, "Al": {"ions_by_number_of_neighbours": {"4": 3}, "shortest_mean_longest_bond_Å": [1.86, 1.886, 1.913], "least_and_most_Bader_charge": [2.5, 2.5]}}}}, "gap_on_the_k-mesh,_which_misses_Γ,_in_a_single_domain_and_with_the_walls_eV": {"r²SCAN+rVV10": [3.5, 3.54], "HSE06": [4.38, 4.42]}, "structure_in_r²SCAN+rVV10": {"about": "The atoms within 2.9 Å of the plane where the domains were joined, in Å.", "cell": [[10.32, 0.0, 0.0], [0.0, 8.388, 0.0], [-0.002, 2.992, 28.125]], "atoms": ["Ga -0.446 2.398 -2.796", "N 2.773 2.408 -2.799", "Ga 4.715 2.396 -2.790", "N 7.933 2.401 -2.792", "Ga 2.132 4.201 -2.445", "N 0.190 4.195 -2.454", "Ga 7.297 4.198 -2.434", "N 5.355 4.190 -2.453", "Ga -0.449 7.791 -1.745", "N 2.768 7.770 -1.792", "Ga 4.711 7.790 -1.746", "N 7.927 7.753 -1.717", "Ga 2.157 1.180 -1.454", "N 0.176 1.190 -1.442", "Ga 7.319 1.173 -1.447", "N 5.337 1.187 -1.437", "Ga -0.433 4.837 -0.744", "N 2.772 4.808 -0.739", "Ga 4.746 4.826 -0.740", "N 7.906 4.854 -0.726", "Ga 2.163 6.578 -0.394", "N 0.195 6.597 -0.383", "Al 7.296 6.578 -0.388", "N 5.387 6.590 -0.401", "Ga 0.250 1.814 0.395", "N 2.226 1.790 0.391", "Ga 5.416 1.812 0.400", "N 7.389 1.800 0.388", "Ga 2.833 3.563 0.749", "N -0.354 3.587 0.739", "Ga 7.988 3.573 0.739", "N 4.807 3.579 0.750", "Ga 0.267 7.201 1.457", "N 2.254 7.168 1.463", "Ga 5.419 7.193 1.452", "N 7.406 7.181 1.397", "Ga 2.859 0.582 1.746", "N -0.364 0.600 1.758", "Ga 8.017 0.584 1.739", "N 4.798 0.599 1.762", "Ga 0.287 4.201 2.445", "N 2.235 4.239 2.458", "Ga 5.430 4.199 2.459", "N 7.370 4.201 2.452", "Al 2.856 5.991 2.785", "N -0.364 5.987 2.803", "Ga 8.018 5.995 2.780", "N 4.749 5.986 2.800"]}, "run_times": ["r²SCAN+rVV10 relaxation of the unit cell, with starts or steps proposed by the learned potential PET-MAD, and its Berry phases (4 atoms): 26 s on 8 vCPUs (AMD EPYC).", "r²SCAN+rVV10 relaxations and elastic bands of a clean wall in the DFT code, with starts or steps proposed by the learned potential PET-MAD (108 atoms): 710 s on 8 vCPUs (AMD EPYC).", "r²SCAN+rVV10 single points, with a search for lower electronic states (108 atoms): 142 s on 8 vCPUs (AMD EPYC).", "r²SCAN+rVV10 relaxations of the alloy's two single domains, in the DFT code, with starts or steps proposed by the learned potential PET-MAD (216 atoms): 287 s on 16 vCPUs (AMD EPYC).", "r²SCAN+rVV10 relaxations of the alloy with the wall at one place, in the DFT code, with starts or steps proposed by the learned potential PET-MAD, 5 runs (216 atoms): 275 to 524 s each on 16 vCPUs (AMD EPYC, Intel Xeon).", "r²SCAN+rVV10 elastic bands of one step of the wall, in the DFT code, with starts or steps proposed by the learned potential PET-MAD, 3 runs (216 atoms): 875 to 2,673 s each on 16 vCPUs (AMD EPYC, Intel Xeon).", "r²SCAN+rVV10 single points, with a search for lower electronic states (216 atoms): 668 s on 16 vCPUs (AMD EPYC).", "r²SCAN relaxation of the unit cell, with starts or steps proposed by the learned potential PET-MAD, and its Berry phases (4 atoms): 22 s on 8 vCPUs (AMD EPYC).", "r²SCAN single points, with a search for lower electronic states (216 atoms): 721 s on 16 vCPUs (Intel Xeon).", "PBEsol relaxation of the unit cell, with starts or steps proposed by the learned potential PET-MAD, and its Berry phases (4 atoms): 20 s on 8 vCPUs (AMD EPYC).", "PBEsol single points, with a search for lower electronic states (216 atoms): 376 s on 16 vCPUs (AMD EPYC).", "LDA relaxation of the unit cell, with starts or steps proposed by the learned potential PET-MAD, and its Berry phases (4 atoms): 17 s on 8 vCPUs (AMD EPYC).", "LDA single points, with a search for lower electronic states (216 atoms): 425 s on 16 vCPUs (Intel Xeon).", "HSE06 relaxation of the unit cell, with starts or steps proposed by the learned potential PET-MAD (4 atoms): 19 s on 8 vCPUs (AMD EPYC).", "HSE06 single points, with a search for lower electronic states (216 atoms): 23,730 s on 16 vCPUs (Intel Xeon)."]}